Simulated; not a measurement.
{"formula": "Ca4Pd7Au6", "space_group": "Im-3m", "property": "relaxed structure and formation energy", "method": {"name": "r²SCAN", "program": "dft", "known_error": "On alloys and other crystals with few anions or none in our tests, it missed measured formation enthalpies by 0.05 eV per atom and volumes by 1.5% on average. Its competing phases and elements may have used any of our builds. Put on one zero, their energies agreed within 0.13 meV per atom in nine of ten, but about one magnetic run in fifty ended in another state."}, "notes": ["A learned potential took the relaxation's first steps, and DFT finished it. No distortion of lower symmetry was looked for, except any that an order of spins or orbitals brings, so the crystal may be unstable against one.", "The values with spin–orbit coupling rest on a further run, with no atom moved. All the others leave it out.", "The hull is built from a list of measured and predicted phases of these elements, in the same method. Most of those were relaxed by a learned potential and then loosely by DFT, which in a few left the potential's cell as it was.", "In our tests the cohesive energies of 22 transition metals missed by 0.4 eV per atom on average, and a compound carries its elements' errors in proportion.", "The states at the Fermi level are averaged over about 0.1 eV.", "A label such as Pd1 counts that element's sites, in the structure's order.", "The formation energy is relative to fcc Ca, fcc Pd (ferromagnetic in r²SCAN, unlike the real metal; the moments lower that metal by about 10 meV per Pd atom) and fcc Au.", "Our list of phases has no other structure of this formula, so none was compared."], "structure": {"cell": {"a": 8.648}, "sites": [["Ca", "8c", 0.25, 0.25, 0.25], ["Pd", "2a", 0, 0, 0], ["Pd", "12d", 0.25, 0, 0.5], ["Au", "12e", 0.304, 0, 0]], "relaxed_in": "r²SCAN", "before_relaxation": {"source": "a calculated one from the Alexandria database", "space_group": "Im-3m", "cell": {"a": 8.729}, "sites": [["Ca", "8c", 0.25, 0.25, 0.25], ["Pd", "2a", 0, 0, 0], ["Pd", "12d", 0.25, 0, 0.5], ["Au", "12e", 0.3033, 0, 0]]}}, "values": {"formation_energy_eV_per_atom": -0.594, "energy_above_hull_meV_per_atom": 40, "cohesive_energy_eV_per_atom": 3.98, "band_gap_eV": 0.0, "states_at_fermi_level_per_eV_per_atom": 0.26, "unenhanced_sommerfeld_coefficient_mJ_per_K2_per_mol_of_atoms": 0.61, "density_g_per_cm3": 10.72, "volume_Å3_per_atom": 19.02, "magnetic_order": "none", "formation_energy_with_spin_orbit_eV_per_atom": -0.595, "band_gap_with_spin_orbit_eV": 0.0, "states_at_fermi_level_with_spin_orbit_per_eV_per_atom": 0.27, "dimensions_of_bonding": 3, "is_polar": false, "nearest_neighbours_Å": {"Pd–Au": 2.63, "Ca–Pd": 3.06}, "neighbours": {"Ca": "6 Pd at 3.06 Å and 6 Au at 3.09 Å [distorted cuboctahedron]", "Pd1": "6 Au at 2.63 Å [octahedron]", "Pd2": "4 Au at 2.75 Å, 4 Ca at 3.06 Å and 4 Pd at 3.06 Å [cuboctahedron]", "Au": "5 Pd (1 at 2.63 and 4 at 2.75 Å) and 4 Ca at 3.09 Å"}, "shortest_distances_of_other_pairs_Å": {"Au–Au": 3.39}, "lowest_mixture_of_other_formulas": [{"formula": "Ca2Pd3Au4", "space_group": "Fmmm", "share_of_atoms": 0.529, "formation_energy_eV_per_atom": -0.624, "structure_is_from": "Alexandria"}, {"formula": "CaPd2Au", "space_group": "R-3m", "share_of_atoms": 0.471, "formation_energy_eV_per_atom": -0.644, "structure_is_by_analogy": true}], "energy_above_that_mixture_meV_per_atom": 40}, "notes_on_the_results": {"notes": ["No lower state came from starting with parallel spins.", "Its electrons could fill whole bands, but these overlap the next by at least 0.82 eV."]}, "run_times": {"relaxation_and_ground_state": ["The learned potential PET-MAD, first guess at the structure, which DFT may not use (17 atoms): 13 s on 4 vCPUs (AMD EPYC).", "r²SCAN single point, 5 runs (17 atoms): from 10 s (3×3×3 k-mesh, spin-polarised) to 29 s (7×7×7 k-mesh) on 4 vCPUs (Intel Xeon), summing to 1.7 min.", "r²SCAN relaxation (17 atoms, 4×4×4 k-mesh, 5 steps): 12 s on 4 vCPUs (Intel Xeon).", "r²SCAN relaxation (17 atoms, 5×5×5 k-mesh, 4 steps): 9 s on 16 vCPUs (Intel Xeon).", "r²SCAN single point with band energies (17 atoms, 6×6×6 k-mesh, bands at 47 k-points): 20 s on 16 vCPUs (Intel Xeon).", "r²SCAN single point with density of states (17 atoms, 4×4×4 k-mesh, 8×8×8 k-mesh for the density of states): 26 s on 4 vCPUs (Intel Xeon).", "r²SCAN+SOC single point with density of states (17 atoms, 4×4×4 k-mesh, 8×8×8 k-mesh for the density of states): 28 s on 16 vCPUs (Intel Xeon).", "Together these used 25 vCPU-minutes."]}}